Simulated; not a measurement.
{"formula": "Li4Sn3S8", "space_group": "R-3m", "property": "refractive index and optical absorption", "method": {"name": "r²SCAN by independent particles, moved to HSE06's gap, without excitons, local fields, phonons or spin–orbit coupling", "program": "dft", "known_error": "In our tests on 54 crystals with direct gaps over 1.2 eV, it missed the refractive index measured below the gap by 3% on average, while Abbe numbers were about a quarter too high, and absorption near the edge was often only half the measured."}, "notes": ["The onsets share the error of HSE06's gap. In our tests on 150 semiconductors to which it gave 1 to 4 eV, HSE06 missed the measured gap by 0.3 eV on average, and was up to about 1 eV too narrow in ionic ones.", "The remaining notes are on the crystal's structure and ground state.", "The gap in r²SCAN is typically 20 to 30% too narrow, by our tests."], "caution": "Some of these results are doubtful; see the notes after them.", "structure": {"cell": {"a": 7.394, "c": 19.313}, "sites": [["Li", "3a", 0, 0, 0], ["Li", "3b", 0, 0, 0.5], ["Li", "6c", 0, 0, 0.3666], ["Sn", "9d", 0.5, 0, 0.5], ["S", "6c", 0, 0, 0.2422], ["S", "18h", 0.1605, 0.8395, 0.0911]], "relaxed_in": "r²SCAN", "starting_structure": "a calculated one from the Alexandria database"}, "values": {"refractive_index_at_long_wavelengths": 2.39, "electronic_permittivity": 5.71, "refractive_index_at_589_nm": 2.54, "refractive_index_at_589_nm_by_polarisation": {"across c": 2.59, "along c": 2.44}, "birefringence_at_long_wavelengths": 0.113, "birefringence_at_589_nm": 0.155, "abbe_number": null, "onset_of_direct_absorption_at_1_per_μm_eV": 2.61, "onset_above_band_gap_eV": 0.71, "onset_of_direct_absorption_at_10_per_μm_eV": 3.45, "direct_absorption_at_589_nm_per_μm": 0.058, "efficiency_of_an_ideal_solar_cell_0.5_μm_thick_by_direct_absorption_percent": 10.0}, "ground_state": {"method": "r²SCAN", "program": "dft", "energy_above_hull_meV_per_atom": 13, "magnetic_order": "none"}, "notes_on_the_results": {"notes": ["Every transition is moved up by 0.63 eV, which makes the least direct gap 1.98 eV, as in HSE06. The band gap in HSE06 is 1.91 eV, and without phonons nothing is absorbed between the two.", "The transition across r²SCAN's least direct gap, at Γ, is forbidden or nearly so: its Kane energy 2|p|²/m is under 0.01 eV. The first transition at that point whose mean Kane energy is 1 eV or more lies 0.74 eV higher.", "Direct absorption that is under 1 per μm, but can still matter in a thick piece, begins at the least direct gap of 1.98 eV.", "Some polarisation reaches 1 per μm at 2.57 eV, and at 2.80 eV all of them do, a spread of 0.22 eV. By axis, it is first reached at 2.57 eV across c and 2.80 eV along c.", "Up to 9 eV, the mean ε₂, smoothed by 0.1 eV, has a peak of 11 at 7.0 eV.", "Light of 589 nm lies above the direct gap, so the index there is the real part of a complex one, which we haven't tested and which can change fast with the wavelength. The mean index rises by 0.1452 from 656 to 486 nm, for an Abbe number of 10.6, which doesn't count, since the crystal absorbs at or near those wavelengths.", "Sunlight (AM1.5G) offers 16.8 mA/cm² above the band gap of 1.91 eV, of which a film 500 nm thick on a mirror, with no reflection at its front, absorbs 6.9 by direct transitions. With only the radiative loss of a perfect absorber with that gap, a film's efficiency would be 10.0%."]}, "run_times": {"this_property": ["HSE06 single point with band energies (15 atoms, 4×4×4 k-mesh, bands at 1 k-point): 22 s on 16 vCPUs (AMD EPYC).", "r²SCAN single point with independent-particle optics (15 atoms, 4×4×4 k-mesh, 110 bands, k·p interpolation between the k-points): 58 s on 4 vCPUs (Intel Xeon).", "r²SCAN single point with independent-particle optics (15 atoms, 4×4×4 k-mesh, 1 k-point for the optics, 22 empty bands): 25 s on 4 vCPUs (Intel Xeon).", "Together these used 11 vCPU-minutes."]}}